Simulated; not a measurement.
{"formula": "Sc4TeSe", "space_group": "P2_1/m", "property": "surface energy and work function", "of": {"face": "(1 0 0)", "termination": "Sc, with Sc at 0.21 Å and Se at 0.62 Å beneath it as cut"}, "method": {"name": "r²SCAN on a slab", "program": "dft", "known_error": "In our r²SCAN tests on four faces of Fe and Ni, work functions were 0.25 to 1.0 eV too low, and Fe's mean surface energy matched measurement; other magnets' are untested."}, "notes": ["The slab was started in the crystal's magnetic order, and no other was tried at the face.", "The surface stress is rough: in our test on one face of a metal, it went from 0.8 to 1.9 N/m with the mesh and the thickness.", "The moments are sizes, for each element's outermost atoms, however deep those lie. Each is within a sphere whose radius is about 0.4 of its atom's shortest bond, so a change in that bond at the face changes the value by that alone.", "The cut breaks 9.0 Sc–Se (2.65 to 2.71 Å) and 9.0 Sc–Te (2.92 to 3.06 Å) bonds per nm², for the two new faces together.", "The slab is bare and stoichiometric. A learned potential (PET-OMat) chose its cut and starting positions, from which r²SCAN relaxed it. A reconstruction may have been missed, and no other thickness was tried.", "The values leave out spin–orbit coupling.", "The remaining notes are on the crystal's structure and ground state.", "r²SCAN can give a metal moments that are too large, or that the real one lacks, and can choose the wrong order."], "caution": "The crystal's structure or ground state is in some doubt; see the notes after the results.", "values": {"surface_energy_J_per_m2": 1.04, "work_function_eV": 2.42, "tensile_surface_stress_averaged_over_directions_N_per_m": -0.2, "outer_atoms_move_out_from_slab_middle_A": {"Sc": -0.1}, "moment_within_spheres_of_topmost_atoms_μB": {"Sc": 0.18}, "their_moment_within_spheres_in_the_crystal_μB": {"Sc": 0.1}}, "structure": {"cell": {"a": 6.313, "b": 5.828, "c": 7.597, "beta": 107.62}, "sites": [["Sc", "2e", 0.0926, 0.25, 0.3919], ["Sc", "2e", 0.127, 0.25, 0.9113], ["Sc", "4f", 0.4995, 0.4999, 0.7028], ["Te", "2e", 0.7204, 0.25, 0.0518], ["Se", "2e", 0.8034, 0.25, 0.582]], "relaxed_in": "r²SCAN", "starting_structure": "a calculated one from the Alexandria database", "slab": {"atoms": 24, "thickness_A": 12.0, "surface_cell": {"a": 5.83, "b": 7.6, "gamma": 90.0}}}, "ground_state": {"method": "r²SCAN", "program": "dft", "energy_above_hull_meV_per_atom": 103, "magnetic_order": "ferromagnetic", "kind_of_order_is_decided_in_this_method": false}, "notes_on_the_results": {"notes": ["The remaining notes are on the crystal's structure and ground state.", "The magnetic order is undecided, since the lowest states are too close to rank with confidence."]}, "run_times": {"this_property": ["The learned potential PET-OMat, first guess at the structure, which DFT may not use (12 atoms): 12 s on 4 vCPUs (AMD EPYC).", "The learned potential PET-OMat, screening and relaxations of candidate slabs, 3 runs (at most 96 atoms): from 36 s (1 face) to 4.3 min (14 faces) on 16 vCPUs, summing to 5.9 min.", "r²SCAN relaxation in a fixed cell, 3 runs (24 atoms, spin-polarised, cell with vacuum, 5 steps): from 52 s (35 k-points) to 2.4 min (42 k-points) on 16 vCPUs, summing to 4.2 min.", "r²SCAN single point, 6 runs (spin-polarised): from 53 s (12 atoms, 880 k-points) to 3.4 min (24 atoms, 80 k-points, cell with vacuum) on 16 vCPUs, summing to 10 min.", "Together these used 5.5 vCPU-hours.", "These runs were for 3 cuts of its faces together."]}}